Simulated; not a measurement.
{"material": "amorphous Si₉₁Zr₉ oxynitride with 62% N", "family": "silicate glasses and oxynitrides", "design": {"base": "Si", "second": "Zr", "second_percent": 9, "third": null, "third_percent": 0, "fourth": null, "fourth_percent": 0, "nitrogen": 62}, "nominal_atomic_percent": {"N": 37.46, "O": 22.96, "Si": 36.02, "Zr": 3.56}, "method": "One cell of this glass, which learned potentials quenched from the melt and DFT then relaxed. One cell's values scatter about the glass's. Springs kept the hot anions from pairing. So fast a quench leaves more disorder than a real glass has, and the composition may really crystallise or unmix. VASP then calculated the cells in r²SCAN+rVV10 at one k-point, without spin. A cell counts as relaxed if no force is over 0.15 eV/Å. A learned potential proposes how the ions follow a strain or a field, and directions in which it slides are pinned. That can leave one cell's modulus a fifth too high. The moduli are Voigt's averages, an upper bound. Neighbours are counted within 1.32 times the cation's usual distance to its three nearest anions, and their means are over the cations. The mean bond length averages each kind of bond's median. The formation energy is from the elements' crystals and molecules, whose runs had their own cutoff and k-meshes, with no correction. The electrons' responses are plain r²SCAN's. The spectrum is of independent electrons on a finer mesh, with the empty bands raised by HSE06's shift. Tauc's line is fitted where α is 30,000 to 200,000 per cm, and no gap is given where it ends well below the cells' lowest transitions. The index is at 633 nm, from ε∞ in a finite field, with that spectrum's dispersion.", "check_against_measurements": {"summary": "Against measurements on dense films and bulk glasses of oxides and oxynitrides, this method's mean error, and its root-mean-square error in a change, were: density 1% low and 5% (45 cases); Young's modulus 18% low and 21% (29 cases); index 1% high and 3% (34 cases); dielectric constant κ 3% low and 37% (76 cases); Tauc gap 13% low and 23% (31 cases, and 1 with no value). Over amorphous materials of all sorts, they were 1% high and 2% for 50 bond lengths, and 1% high and 13% for 53 coordination numbers. No formation energy or thermal conductivity was compared.", "properties": {"density": {"bar": "met", "least_change_taken_as_resolved": "12%"}, "Young's modulus": {"bar": "missed, with an error in a change of 21% (23% among films), against a bar of 11% and 64% for predicting no change", "least_change_taken_as_resolved": "26%"}, "refractive index": {"bar": "missed, with an error in a change of 4.1% among films, against a bar of 3.5% and 19% for predicting no change", "least_change_taken_as_resolved": "7%"}, "dielectric constant κ": {"bar": "missed, with an error in a change of 37% (45% among films), against a bar of 15% and 90% for predicting no change", "least_change_taken_as_resolved": "45%"}, "Tauc gap": {"bar": "missed, with an error in a change of 23%, against a bar of 9% and 39% for predicting no change", "least_change_taken_as_resolved": "26%"}, "mean bond length": {"bar": "missed, with an error in a change of 2.7% among films, against a bar of 2% and 22% for predicting no change", "least_change_taken_as_resolved": "4%"}, "mean coordination number": {"bar": "missed, with an error in a change of 13% (15% among films), against a bar of 10% and 69% for predicting no change", "least_change_taken_as_resolved": "17%"}}}, "atoms_in_the_cell": {"N": 38, "O": 23, "Si": 37, "Zr": 3}, "density_g_per_cm3": 3.082, "youngs_modulus_gpa": 193.952, "mean_coordination": 4.125, "mean_bond_length_angstrom": 1.757, "formation_energy_ev_per_atom": -1.756, "static_dielectric_constant": 7.818, "refractive_index": 1.912, "tauc_gap_ev": 3.937, "bulk_modulus_gpa": 129.427, "shear_modulus_gpa": 77.566, "electronic_dielectric_constant": 3.554, "hse06_gap_between_levels_at_gamma_ev": 4.265, "failures": [], "structure_from_the_learned_potential": {"cubic_cell_side_angstrom": 10.61, "positions_angstrom": {"N": [[2.561, 4.12, 1.622], [9.713, 0.237, 8.146], [10.595, 1.514, 5.796], [5.416, 1.634, 1.571], [7.212, 0.156, 9.208], [1.388, 8.258, 6.112], [1.735, 7.322, 3.464], [5.559, 0.315, 4.315], [3.907, 2.813, 3.602], [4.169, 9.979, 2.204], [10.37, 5.311, 2.334], [1.509, 5.3, 9.418], [4.951, 4.259, 6.022], [8.31, 2.65, 8.634], [9.215, 4.037, 10.504], [5.392, 3.053, 9.819], [0.476, 2.778, 8.361], [6.572, 9.616, 1.01], [2.224, 1.365, 2.004], [4.01, 8.486, 4.719], [6.307, 3.035, 3.848], [9.893, 6.702, 4.769], [5.843, 9.767, 6.822], [5.645, 5.638, 8.403], [10.055, 6.686, 10.505], [5.923, 8.062, 3.161], [9.215, 9.279, 10.501], [2.032, 6.927, 0.59], [5.46, 6.97, 5.919], [4.155, 5.229, 0.002], [4.859, 5.477, 3.453], [4.673, 10.598, 9.82], [8.372, 1.143, 0.896], [1.867, 3.805, 6.356], [3.573, 8.648, 7.645], [7.746, 5.552, 6.475], [3.392, 3.894, 8.273], [0.915, 8.493, 8.931]], "O": [[1.806, 9.435, 1.475], [0.106, 2.296, 1.158], [9.846, 4.088, 5.393], [9.995, 0.63, 3.199], [8.832, 2.884, 2.871], [5.973, 8.312, 8.938], [6.097, 6.927, 0.432], [6.937, 4.152, 1.499], [9.972, 9.413, 5.156], [9.794, 5.055, 8.054], [7.9, 5.143, 3.832], [1.662, 0.126, 7.643], [1.158, 3.094, 3.859], [0.736, 0.26, 10.299], [2.075, 10.018, 4.006], [8.051, 0.236, 4.886], [9.48, 7.565, 7.186], [8.137, 7.54, 1.735], [10.498, 7.993, 2.127], [3.92, 1.829, 6.877], [7.896, 6.66, 9.055], [2.436, 2.154, 10.13], [7.157, 1.338, 6.828]], "Si": [[9.673, 0.35, 4.784], [4.677, 4.503, 9.215], [6.639, 0.255, 5.726], [1.598, 7.908, 1.847], [9.638, 3.621, 8.893], [1.982, 9.026, 7.6], [5.984, 5.547, 6.703], [10.304, 7.995, 5.846], [2.245, 8.493, 4.645], [5.335, 1.715, 3.303], [0.986, 6.947, 9.777], [0.378, 1.188, 7.464], [9.495, 1.672, 2.039], [2.526, 5.279, 0.367], [5.152, 0.043, 0.9], [4.698, 8.462, 6.469], [1.356, 1.497, 0.511], [1.667, 4.064, 8.148], [0.097, 6.61, 3.288], [7.538, 3.813, 2.997], [6.588, 7.995, 1.583], [5.801, 9.872, 8.645], [10.451, 9.838, 9.417], [8.837, 5.336, 5.133], [5.102, 6.947, 4.212], [4.965, 4.05, 4.323], [9.406, 7.914, 0.841], [8.71, 6.228, 7.744], [7.876, 10.337, 0.149], [9.929, 5.218, 0.777], [6.333, 6.854, 9.43], [2.348, 2.912, 2.793], [4.993, 9.462, 3.586], [8.148, 1.071, 8.109], [0.562, 3.141, 5.352], [2.553, 10.439, 2.5], [3.582, 3.404, 6.64]], "Zr": [[3.932, 1.708, 8.935], [7.415, 2.751, 10.532], [4.754, 3.831, 1.407]]}}, "structure_relaxed_by_dft": {"cubic_cell_side_angstrom": 10.604, "positions_angstrom": {"N": [[2.556, 4.118, 1.623], [9.7, 0.236, 8.136], [10.584, 1.518, 5.787], [5.423, 1.638, 1.561], [7.199, 0.149, 9.2], [1.397, 8.24, 6.116], [1.737, 7.313, 3.466], [5.554, 0.318, 4.311], [3.91, 2.812, 3.596], [4.159, 9.976, 2.197], [10.36, 5.303, 2.338], [1.507, 5.291, 9.417], [4.955, 4.265, 6.015], [8.297, 2.64, 8.637], [9.197, 4.03, 10.502], [5.388, 3.059, 9.816], [0.471, 2.769, 8.355], [6.558, 9.606, 0.998], [2.226, 1.366, 1.995], [4.009, 8.474, 4.712], [6.317, 3.026, 3.853], [9.878, 6.714, 4.768], [5.862, 9.753, 6.808], [5.641, 5.634, 8.397], [10.045, 6.682, 10.506], [5.901, 8.054, 3.147], [9.214, 9.273, 10.495], [2.03, 6.925, 0.587], [5.454, 6.961, 5.908], [4.149, 5.229, 0.007], [4.852, 5.465, 3.44], [4.661, 10.594, 9.81], [8.359, 1.138, 0.9], [1.856, 3.797, 6.358], [3.588, 8.678, 7.642], [7.749, 5.56, 6.481], [3.391, 3.901, 8.264], [0.921, 8.49, 8.925]], "O": [[1.796, 9.431, 1.469], [0.11, 2.293, 1.154], [9.844, 4.096, 5.389], [10.006, 0.609, 3.185], [8.843, 2.869, 2.887], [5.96, 8.297, 8.933], [6.097, 6.907, 0.443], [6.954, 4.147, 1.51], [9.966, 9.418, 5.185], [9.788, 5.046, 8.067], [7.888, 5.143, 3.839], [1.656, 0.124, 7.627], [1.159, 3.085, 3.855], [0.739, 0.264, 10.278], [2.075, 10.012, 4.007], [8.047, 0.255, 4.855], [9.486, 7.56, 7.198], [8.134, 7.546, 1.744], [10.493, 7.987, 2.131], [3.913, 1.832, 6.864], [7.892, 6.653, 9.063], [2.432, 2.16, 10.107], [7.148, 1.342, 6.815]], "Si": [[9.675, 0.354, 4.774], [4.676, 4.501, 9.213], [6.643, 0.258, 5.708], [1.606, 7.903, 1.849], [9.627, 3.606, 8.896], [1.987, 9.028, 7.6], [5.991, 5.547, 6.701], [10.303, 7.992, 5.855], [2.244, 8.486, 4.645], [5.337, 1.717, 3.293], [0.975, 6.941, 9.772], [0.371, 1.189, 7.458], [9.494, 1.661, 2.034], [2.516, 5.276, 0.372], [5.144, 0.046, 0.896], [4.706, 8.459, 6.457], [1.358, 1.497, 0.502], [1.662, 4.054, 8.145], [0.099, 6.599, 3.291], [7.553, 3.803, 3.007], [6.583, 7.992, 1.581], [5.785, 9.854, 8.634], [10.441, 9.833, 9.403], [8.833, 5.343, 5.135], [5.097, 6.937, 4.202], [4.974, 4.043, 4.32], [9.399, 7.911, 0.845], [8.712, 6.224, 7.755], [7.869, 10.326, 0.146], [9.915, 5.208, 0.783], [6.327, 6.844, 9.43], [2.346, 2.911, 2.784], [4.985, 9.462, 3.579], [8.135, 1.067, 8.102], [0.56, 3.143, 5.347], [2.542, 10.435, 2.497], [3.578, 3.414, 6.629]], "Zr": [[3.93, 1.701, 8.92], [7.399, 2.746, 10.533], [4.757, 3.866, 1.419]]}}, "run_times": ["melt and quench on the learned potential PET-MAD-S 1.6 (with VASP's single points, to correct its pressure), 6 runs (96 to 101 atoms): 6,078 to 7,705 s each on 4 vCPUs (AMD EPYC).", "r²SCAN+rVV10 relaxation in VASP, 6 runs (96 to 101 atoms): 195 to 420 s each on 16 vCPUs (AMD EPYC, Intel Xeon).", "r²SCAN response to a field in VASP, 4 runs (96 to 101 atoms): 705 to 5,355 s each on 16 vCPUs (AMD EPYC, Intel Xeon).", "r²SCAN+rVV10 force constants in VASP, 4 runs (96 to 101 atoms): 371 to 732 s each on 16 vCPUs (AMD EPYC, Intel Xeon).", "r²SCAN+rVV10 elastic constants in VASP, 6 runs (96 to 101 atoms): 542 to 986 s each on 16 vCPUs (AMD EPYC, Intel Xeon).", "HSE06 levels in VASP, 4 runs (96 to 101 atoms): 94 to 155 s each on 16 vCPUs (AMD EPYC, Intel Xeon).", "r²SCAN optical spectrum in VASP, 4 runs (96 to 101 atoms): 413 to 599 s each on 16 vCPUs (AMD EPYC, Intel Xeon)."]}